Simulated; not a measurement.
{"formula": "Sb2S3", "space_group": "P2_1/m", "property": "one free layer's structure and bands, and the energy to peel it off the crystal", "method": {"name": "r²SCAN+rVV10, with HSE06 for the gap that is marked so", "program": "dft", "known_error": "In our tests its exfoliation energies lay within the wide scatter of measurements for three crystals and 35% under the one measurement for a fourth, the gaps of 11 monolayers were on average a fifth narrower than tunnelling spectra give on a substrate (which itself narrows them), and the ionisation energies of three dichalcogenides were within 0.15 eV of the usual values on a substrate, so that with the narrow gaps their affinities came out 0.4 to 0.6 eV too large, while wide-gap BN's ionisation energy was 1.5 eV too small. Those tests were all without HSE06."}, "notes": ["The layer's other figures leave out spin–orbit coupling.", "The shortest contact between the crystal's layers is S–S.", "The layer was relaxed with about 14 Å of vacuum between its images, keeping its symmetry, and wasn't tested for distortions or unstable vibrations. Its cell is converged to about 0.3% by its stress, with any steps made between relaxations in fixed cells.", "The space group and the ground state are the bulk crystal's, as are the sizes of the errors in the later notes, though their warnings about the method hold for the layer too.", "The remaining notes are on the crystal's structure and ground state.", "Without spin–orbit coupling, a narrow gap in r²SCAN+rVV10 of a compound of Sb, Te, Hg or Tl can be too wide as well as too narrow."], "caution": "Some of these results are doubtful; see the notes after them.", "values": {"exfoliation_energy_meV_per_Å2": 23.9, "exfoliation_energy_meV_per_atom": 109, "layer_band_gap_eV": 1.31, "layer_gap_is_direct": true, "layer_valence_top_at": "Γ", "layer_conduction_bottom_at": "Γ", "layer_band_gap_hse06_eV": 1.59, "layer_band_gap_with_spin_orbit_eV": 1.16, "layer_ionisation_energy_eV": 5.24, "layer_electron_affinity_eV": 3.94, "layer_magnetic_order": "none", "layer_thickness_between_outermost_nuclei_Å": 2.95, "layer_strain_when_freed_percent": {"least": -0.4, "greatest": 0.1}, "layer_spacing_in_the_crystal_Å": 5.54, "shortest_contact_between_layers_Å": 3.21}, "structure": {"free_layer": {"layer_group_in_its_standard_setting": "p2_1/m11", "cell": {"a": 3.832, "b": 11.833, "gamma": 90.0}, "columns": ["element", "x", "y", "height_Å"], "atoms": [["Sb", 0.25, 0.5885, -1.284], ["Sb", 0.75, 0.1334, -0.417], ["Sb", 0.25, 0.8666, 0.417], ["Sb", 0.75, 0.4115, 1.284], ["S", 0.25, 0.999, -1.473], ["S", 0.75, 0.4238, -1.165], ["S", 0.75, 0.7527, -1.149], ["S", 0.25, 0.2473, 1.149], ["S", 0.25, 0.5762, 1.165], ["S", 0.75, 0.001, 1.473]], "relaxed_in": "r²SCAN+rVV10"}, "bulk_crystal": {"cell": {"a": 7.884, "b": 3.828, "c": 8.368, "beta": 93.94}, "sites": [["Sb", "2e", 0.0416, 0.25, 0.199], ["Sb", "2e", 0.597, 0.25, 0.3232], ["S", "2e", 0.1519, 0.25, 0.6528], ["S", "2e", 0.6405, 0.25, 0.6173], ["S", "2e", 0.8145, 0.25, 0.975]], "relaxed_in": "r²SCAN+rVV10", "starting_structure": "a calculated one from the Alexandria database"}}, "ground_state": {"method": "r²SCAN+rVV10", "program": "dft", "energy_above_hull_meV_per_atom": 56, "magnetic_order": "none"}, "notes_on_the_results": {"notes": ["Where the edges lie is less sure than the gap, since other valleys may come close.", "In HSE06, by the DFT code, at the same positions and without spin–orbit coupling, the layer's gap is 1.59 eV, direct or nearly so. The crystal's gap in HSE06 is 1.45 eV.", "In the DFT code's r²SCAN+rVV10, the layer's gap is 1.16 eV with spin–orbit coupling and 1.31 eV without.", "The remaining notes are on the crystal's structure and ground state.", "The crystal lies 56 meV per atom above another structure of this formula, one from the Materials Project in space group Pnma, whose strongest bonds, judged by their lengths, form chains."]}, "run_times": {"this_property": ["r²SCAN+rVV10 single point, 11 runs (10 atoms): from 7 s (60 k-points) to 16 s (8 k-points, cell with vacuum) on 4 vCPUs, summing to 1.7 min.", "r²SCAN+rVV10 relaxation in a fixed cell, 4 runs (10 atoms, 12 k-points, cell with vacuum): from 8 s to 9 s (both of those: 6 steps) on 16 vCPUs (AMD EPYC), summing to 33 s.", "r²SCAN+rVV10 single point with band energies, 5 runs (10 atoms, 12 k-points): from 9 s (bands at 29 k-points, cell with vacuum) to 14 s (bands at 37 k-points, cell with vacuum) on 16 vCPUs, summing to 52 s.", "HSE06 single point with band energies (10 atoms, 18 k-points, bands at 6 k-points, cell with vacuum): 20 s on 32 vCPUs (AMD EPYC).", "HSE06 single point with band energies (10 atoms, 72 k-points, bands at 7 k-points): 25 s on 16 vCPUs (AMD EPYC).", "r²SCAN+rVV10+SOC single point with band energies, 2 runs (10 atoms, 8 k-points, cell with vacuum): 23 s (bands at 12 k-points) and 24 s (with a search for the band edges over many further k-points) on 16 vCPUs (AMD EPYC).", "Together these used 59 vCPU-minutes."]}}